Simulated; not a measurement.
{"series": "Dopants on 3.7% of the As sites of GaAs (8.1×10²⁰ cm⁻³)", "what_changes": "the dopant", "about": "These values are gathered from the members' own records, and the series may have further members that aren't given here. A pair of members is compared in the methods that have both. The methods disagree on it if two put it in opposite orders, each by more than any stated margin, and it's otherwise too close to tell if one is within that margin. Signs are counted likewise. A percentage is null where the mean size is within the margin. Agreement between methods doesn't show that they're right.", "quantities": [{"quantity": "free electrons for each dopant, with holes negative", "methods_and_checks": ["Plane-wave PAW calculations in VASP 6.6.1 (our patched build) of ordered supercells with the undoped lattice, on r²SCAN's structures (with rVV10 in a layered host), with no spin–orbit coupling. Our own script unfolds their bands onto the host's."], "agreement": {"margin": 0.15, "all methods": {"on_each_pair's_order": {"agree": 15, "disagree": 0, "too_close_to_tell": 6}}, "LAK against TASK": {"on_each_pair's_order": {"agree": 15, "disagree": 0, "too_close_to_tell": 6}, "mean_difference": 0.0, "mean_absolute_difference_as_percent_of_the_mean_size": 0.0}, "HSE06 against TASK": {"on_each_pair's_order": {"agree": 9, "disagree": 0, "too_close_to_tell": 6}, "mean_difference": 0.0, "mean_absolute_difference_as_percent_of_the_mean_size": 0.0}, "r²SCAN against TASK": {"on_each_pair's_order": {"agree": 9, "disagree": 0, "too_close_to_tell": 6}, "mean_difference": 0.0, "mean_absolute_difference_as_percent_of_the_mean_size": 0.0}}}, {"quantity": "the change in the gap between the host's band edges, at the undoped lattice, in eV", "methods_and_checks": ["Plane-wave PAW calculations in VASP 6.6.1 (our patched build) of ordered supercells with the undoped lattice, on r²SCAN's structures (with rVV10 in a layered host), with no spin–orbit coupling. Our own script unfolds their bands onto the host's. None of these functionals has the carriers' dynamical screening, which narrows a real doped crystal's gap, and only the hybrid has part of their exchange. The gap's narrowing by carriers missed our check: for Si in β-Ga₂O₃ and Zn in GaAs, HSE06 gave only about 12% of that inferred from measurements, and the meta-GGAs about 5%. For 11 isovalent dopants in tetrahedral hosts and In₂O₃, HSE06's change of gap, with the lattice free, always had the measured sign, and a median error of 0.02 eV, or 18% (15 to 34% in the meta-GGAs). It missed our check on the differences between one host's dopants. The array's shape matters. For 147 dopants in two shapes of cell, scaled to one concentration, r²SCAN's change of gap differed by a median of 0.012 eV (28% of it), and for one in ten by over 0.04 eV, or more than its own size. The edges are the host's own, at Γ and at Γ, and each is the mean of any states that the dopant splits, at one k-point of the cell. Its own states, a split-off one or another valley may lie further into the gap."], "agreement": {"margin": 0.01, "all methods": {"on_each_pair's_order": {"agree": 14, "disagree": 0, "too_close_to_tell": 1}}, "r²SCAN against HSE06": {"on_each_pair's_order": {"agree": 14, "disagree": 0, "too_close_to_tell": 1}, "mean_difference": 0.0445, "mean_absolute_difference_as_percent_of_the_mean_size": 34.4}, "TASK against HSE06": {"on_each_pair's_order": {"agree": 14, "disagree": 0, "too_close_to_tell": 1}, "mean_difference": 0.0203, "mean_absolute_difference_as_percent_of_the_mean_size": 28.8}, "LAK against HSE06": {"on_each_pair's_order": {"agree": 14, "disagree": 0, "too_close_to_tell": 1}, "mean_difference": 0.0105, "mean_absolute_difference_as_percent_of_the_mean_size": 18.7}}}, {"quantity": "the change in the gap once the lattice is free, in eV", "methods_and_checks": ["Plane-wave PAW calculations in VASP 6.6.1 (our patched build) of ordered supercells with the undoped lattice, on r²SCAN's structures (with rVV10 in a layered host), with no spin–orbit coupling. Our own script unfolds their bands onto the host's. None of these functionals has the carriers' dynamical screening, which narrows a real doped crystal's gap, and only the hybrid has part of their exchange. The gap's narrowing by carriers missed our check: for Si in β-Ga₂O₃ and Zn in GaAs, HSE06 gave only about 12% of that inferred from measurements, and the meta-GGAs about 5%. For 11 isovalent dopants in tetrahedral hosts and In₂O₃, HSE06's change of gap, with the lattice free, always had the measured sign, and a median error of 0.02 eV, or 18% (15 to 34% in the meta-GGAs). It missed our check on the differences between one host's dopants. The array's shape matters. For 147 dopants in two shapes of cell, scaled to one concentration, r²SCAN's change of gap differed by a median of 0.012 eV (28% of it), and for one in ten by over 0.04 eV, or more than its own size. The edges are the host's own, at Γ and at Γ, and each is the mean of any states that the dopant splits, at one k-point of the cell. Its own states, a split-off one or another valley may lie further into the gap. To that is added the undoped host's change of gap, in r²SCAN, under the strain that would free the doped cell."], "agreement": {"margin": 0.01, "all methods": {"on_each_pair's_order": {"agree": 12, "disagree": 2, "too_close_to_tell": 1}}, "r²SCAN against HSE06": {"on_each_pair's_order": {"agree": 14, "disagree": 0, "too_close_to_tell": 1}, "mean_difference": 0.0443, "mean_absolute_difference_as_percent_of_the_mean_size": 31.9}, "TASK against HSE06": {"on_each_pair's_order": {"agree": 12, "disagree": 2, "too_close_to_tell": 1}, "mean_difference": 0.02, "mean_absolute_difference_as_percent_of_the_mean_size": 26.6}, "LAK against HSE06": {"on_each_pair's_order": {"agree": 12, "disagree": 0, "too_close_to_tell": 3}, "mean_difference": 0.0103, "mean_absolute_difference_as_percent_of_the_mean_size": 17.3}}}, {"quantity": "the Fermi level's depth into the valence band, in eV", "methods_and_checks": ["Plane-wave PAW calculations in VASP 6.6.1 (our patched build) of ordered supercells with the undoped lattice, on r²SCAN's structures (with rVV10 in a layered host), with no spin–orbit coupling. Our own script unfolds their bands onto the host's. The rise of the absorption edge, or of the Fermi level over the valence edge, missed our check: for 10 donors in oxides and GaN, HSE06's was always above the measured one, by a median of 0.24 eV, or 82%, and the meta-GGAs' by 0.23 to 0.29 eV. It had the right order in 39 of the 41 pairs of one lab's samples that differ by over 0.05 eV. Between two shapes of cell, for 120 donors and acceptors in r²SCAN, the dopant's effect on the Fermi level differed by a median of 0.006 eV (2% of its depth), and for one in ten by over 0.04 eV (9%). Its effect on the mass differed by under 4% of the mass for nine in ten."], "agreement": {"margin": 0.03, "all methods": {"on_each_pair's_order": {"agree": 0, "disagree": 0, "too_close_to_tell": 3}}, "r²SCAN against HSE06": {"on_each_pair's_order": {"agree": 0, "disagree": 0, "too_close_to_tell": 3}, "mean_difference": -0.0137, "mean_absolute_difference_as_percent_of_the_mean_size": 5.3}, "TASK against HSE06": {"on_each_pair's_order": {"agree": 0, "disagree": 0, "too_close_to_tell": 3}, "mean_difference": -0.00233, "mean_absolute_difference_as_percent_of_the_mean_size": 0.9}, "LAK against HSE06": {"on_each_pair's_order": {"agree": 0, "disagree": 0, "too_close_to_tell": 3}, "mean_difference": -0.0183, "mean_absolute_difference_as_percent_of_the_mean_size": 7.1}}}, {"quantity": "the holes' optical mass, in free electron masses", "methods_and_checks": ["Plane-wave PAW calculations in VASP 6.6.1 (our patched build) of ordered supercells with the undoped lattice, on r²SCAN's structures (with rVV10 in a layered host), with no spin–orbit coupling. Our own script unfolds their bands onto the host's. The masses missed our check against measured plasma energies: for 10 pairs of host and dopant, HSE06's median error was 32%, and the meta-GGAs' 19 to 34%. In HSE06, Mo in In₂O₃ got no mass, and counts as a miss. P in Ge was within 1%, Sn in In₂O₃ about 10% too light, C in GaAs 45% too heavy, and Nb in SrTiO₃ 65% too light. Two labs' masses for Al in ZnO themselves differ by a factor of 1.8. Between two shapes of cell, for 120 donors and acceptors in r²SCAN, the dopant's effect on the Fermi level differed by a median of 0.006 eV (2% of its depth), and for one in ten by over 0.04 eV (9%). Its effect on the mass differed by under 4% of the mass for nine in ten."], "agreement": {"margin": 0.03, "all methods": {"on_each_pair's_order": {"agree": 0, "disagree": 0, "too_close_to_tell": 3}}, "r²SCAN against HSE06": {"on_each_pair's_order": {"agree": 0, "disagree": 0, "too_close_to_tell": 3}, "mean_difference": 0.0103, "mean_absolute_difference_as_percent_of_the_mean_size": 2.6}, "TASK against HSE06": {"on_each_pair's_order": {"agree": 0, "disagree": 0, "too_close_to_tell": 3}, "mean_difference": 0.002, "mean_absolute_difference_as_percent_of_the_mean_size": 0.5}, "LAK against HSE06": {"on_each_pair's_order": {"agree": 0, "disagree": 0, "too_close_to_tell": 3}, "mean_difference": 0.029, "mean_absolute_difference_as_percent_of_the_mean_size": 7.2}}}, {"quantity": "the holes' optical mass over that of the undoped host's rigid bands with as many, less one, in %", "methods_and_checks": ["Plane-wave PAW calculations in VASP 6.6.1 (our patched build) of ordered supercells with the undoped lattice, on r²SCAN's structures (with rVV10 in a layered host), with no spin–orbit coupling. Our own script unfolds their bands onto the host's. Between two shapes of cell, for 120 donors and acceptors in r²SCAN, the dopant's effect on the Fermi level differed by a median of 0.006 eV (2% of its depth), and for one in ten by over 0.04 eV (9%). Its effect on the mass differed by under 4% of the mass for nine in ten."], "agreement": {"margin": 8.0, "all methods": {"on_each_pair's_order": {"agree": 0, "disagree": 0, "too_close_to_tell": 3}}, "r²SCAN against HSE06": {"on_each_pair's_order": {"agree": 0, "disagree": 0, "too_close_to_tell": 3}, "mean_difference": 1.0, "mean_absolute_difference_as_percent_of_the_mean_size": null}, "TASK against HSE06": {"on_each_pair's_order": {"agree": 0, "disagree": 0, "too_close_to_tell": 3}, "mean_difference": 1.33, "mean_absolute_difference_as_percent_of_the_mean_size": null}, "LAK against HSE06": {"on_each_pair's_order": {"agree": 0, "disagree": 0, "too_close_to_tell": 3}, "mean_difference": 1.33, "mean_absolute_difference_as_percent_of_the_mean_size": null}}}, {"quantity": "the rise of the vertical absorption edge with holes, at the undoped lattice, in eV", "methods_and_checks": ["Plane-wave PAW calculations in VASP 6.6.1 (our patched build) of ordered supercells with the undoped lattice, on r²SCAN's structures (with rVV10 in a layered host), with no spin–orbit coupling. Our own script unfolds their bands onto the host's. None of these functionals has the carriers' dynamical screening, which narrows a real doped crystal's gap, and only the hybrid has part of their exchange. The rise of the absorption edge, or of the Fermi level over the valence edge, missed our check: for 10 donors in oxides and GaN, HSE06's was always above the measured one, by a median of 0.24 eV, or 82%, and the meta-GGAs' by 0.23 to 0.29 eV. It had the right order in 39 of the 41 pairs of one lab's samples that differ by over 0.05 eV."], "agreement": {"margin": 0.03, "all methods": {"on_each_pair's_order": {"agree": 3, "disagree": 0}}, "r²SCAN against HSE06": {"on_each_pair's_order": {"agree": 3, "disagree": 0}, "mean_difference": 0.0207, "mean_absolute_difference_as_percent_of_the_mean_size": 6.6}, "TASK against HSE06": {"on_each_pair's_order": {"agree": 3, "disagree": 0}, "mean_difference": -0.015, "mean_absolute_difference_as_percent_of_the_mean_size": 8.6}, "LAK against HSE06": {"on_each_pair's_order": {"agree": 3, "disagree": 0}, "mean_difference": -0.034, "mean_absolute_difference_as_percent_of_the_mean_size": 10.9}}}, {"quantity": "the lattice's mean linear strain over the dopants' density, in Å³", "methods_and_checks": [{"for": ["C", "O", "Si", "Ge"], "about": "r²SCAN in VASP 6.6.1 (our patched build): the stress of an ordered supercell, relaxed at the undoped lattice, over the host's stiffness. Against measured lattices, for 17 dopants in Si, Ge, diamond, GaAs, GaSb and two oxides, the median error in the strain over the dopants' density was 0.25 Å³, or 9%, with every sign right, which passed our check. In those oxides, Nb's in SrTiO₃ was 1% too large, and Sn's in In₂O₃ 37% too small. It has no layered host."}, {"for": ["S", "Se", "Te"], "about": "r²SCAN in VASP 6.6.1 (our patched build): the stress of an ordered supercell, relaxed at the undoped lattice, over the host's stiffness. Against measured lattices, for 17 dopants in Si, Ge, diamond, GaAs, GaSb and two oxides, the median error in the strain over the dopants' density was 0.25 Å³, or 9%, with every sign right, which passed our check. In those oxides, Nb's in SrTiO₃ was 1% too large, and Sn's in In₂O₃ 37% too small. It has no layered host. "}]}, {"quantity": "the scattering potential for holes, in eV Å³", "methods_and_checks": ["Plane-wave PAW calculations in VASP 6.6.1 (our patched build) of ordered supercells with the undoped lattice, on r²SCAN's structures (with rVV10 in a layered host), with no spin–orbit coupling. Our own script unfolds their bands onto the host's. The array folds host states near the valence edge onto each other, and the dopant's self-consistent potential mixes them. The scattering potential is the root-mean-square matrix element between those that first become nearly level, about 0.34 eV from the edge and 0.64 Å⁻¹ apart, times the cell's volume. Where a second band is nearly level at the same wavevector, the mean includes the element with it too, which may be zero by symmetry. In the Born approximation the rate of scattering between them goes as its square. It isn't a mobility, and says nothing of scattering between other states. It's left out where the dopant mixes them strongly with further levels. It hasn't been checked against measurements."], "agreement": {"margin": 10.0, "all methods": {"on_each_pair's_order": {"agree": 2, "disagree": 0, "too_close_to_tell": 1}}, "r²SCAN against HSE06": {"on_each_pair's_order": {"agree": 2, "disagree": 0, "too_close_to_tell": 1}, "mean_difference": -1.67, "mean_absolute_difference_as_percent_of_the_mean_size": 4.1}, "TASK against HSE06": {"on_each_pair's_order": {"agree": 2, "disagree": 0, "too_close_to_tell": 1}, "mean_difference": -2.0, "mean_absolute_difference_as_percent_of_the_mean_size": 5.0}, "LAK against HSE06": {"on_each_pair's_order": {"agree": 3, "disagree": 0}, "mean_difference": -3.0, "mean_absolute_difference_as_percent_of_the_mean_size": 7.4}}}, {"quantity": "the Fermi level's depth into the conduction band, in eV", "methods_and_checks": ["Plane-wave PAW calculations in VASP 6.6.1 (our patched build) of ordered supercells with the undoped lattice, on r²SCAN's structures (with rVV10 in a layered host), with no spin–orbit coupling. Our own script unfolds their bands onto the host's. The rise of the absorption edge, or of the Fermi level over the valence edge, missed our check: for 10 donors in oxides and GaN, HSE06's was always above the measured one, by a median of 0.24 eV, or 82%, and the meta-GGAs' by 0.23 to 0.29 eV. It had the right order in 39 of the 41 pairs of one lab's samples that differ by over 0.05 eV. Between two shapes of cell, for 120 donors and acceptors in r²SCAN, the dopant's effect on the Fermi level differed by a median of 0.006 eV (2% of its depth), and for one in ten by over 0.04 eV (9%). Its effect on the mass differed by under 4% of the mass for nine in ten."], "agreement": {"margin": 0.03, "all methods": {"on_each_pair's_order": {"agree": 3, "disagree": 0}}, "r²SCAN against HSE06": {"on_each_pair's_order": {"agree": 3, "disagree": 0}, "mean_difference": -0.0213, "mean_absolute_difference_as_percent_of_the_mean_size": 2.5}, "TASK against HSE06": {"on_each_pair's_order": {"agree": 3, "disagree": 0}, "mean_difference": -0.109, "mean_absolute_difference_as_percent_of_the_mean_size": 12.7}, "LAK against HSE06": {"on_each_pair's_order": {"agree": 3, "disagree": 0}, "mean_difference": -0.154, "mean_absolute_difference_as_percent_of_the_mean_size": 18.0}}}, {"quantity": "the electrons' optical mass, in free electron masses", "methods_and_checks": ["Plane-wave PAW calculations in VASP 6.6.1 (our patched build) of ordered supercells with the undoped lattice, on r²SCAN's structures (with rVV10 in a layered host), with no spin–orbit coupling. Our own script unfolds their bands onto the host's. The masses missed our check against measured plasma energies: for 10 pairs of host and dopant, HSE06's median error was 32%, and the meta-GGAs' 19 to 34%. In HSE06, Mo in In₂O₃ got no mass, and counts as a miss. P in Ge was within 1%, Sn in In₂O₃ about 10% too light, C in GaAs 45% too heavy, and Nb in SrTiO₃ 65% too light. Two labs' masses for Al in ZnO themselves differ by a factor of 1.8. Between two shapes of cell, for 120 donors and acceptors in r²SCAN, the dopant's effect on the Fermi level differed by a median of 0.006 eV (2% of its depth), and for one in ten by over 0.04 eV (9%). Its effect on the mass differed by under 4% of the mass for nine in ten."], "agreement": {"margin": 0.02, "all methods": {"on_each_pair's_order": {"agree": 1, "disagree": 0, "too_close_to_tell": 2}}, "r²SCAN against HSE06": {"on_each_pair's_order": {"agree": 1, "disagree": 0, "too_close_to_tell": 2}, "mean_difference": 0.000333, "mean_absolute_difference_as_percent_of_the_mean_size": 1.1}, "TASK against HSE06": {"on_each_pair's_order": {"agree": 1, "disagree": 0, "too_close_to_tell": 2}, "mean_difference": 0.011, "mean_absolute_difference_as_percent_of_the_mean_size": 5.2}, "LAK against HSE06": {"on_each_pair's_order": {"agree": 1, "disagree": 0, "too_close_to_tell": 2}, "mean_difference": 0.0157, "mean_absolute_difference_as_percent_of_the_mean_size": 7.3}}}, {"quantity": "the electrons' optical mass over that of the undoped host's rigid bands with as many, less one, in %", "methods_and_checks": ["Plane-wave PAW calculations in VASP 6.6.1 (our patched build) of ordered supercells with the undoped lattice, on r²SCAN's structures (with rVV10 in a layered host), with no spin–orbit coupling. Our own script unfolds their bands onto the host's. Between two shapes of cell, for 120 donors and acceptors in r²SCAN, the dopant's effect on the Fermi level differed by a median of 0.006 eV (2% of its depth), and for one in ten by over 0.04 eV (9%). Its effect on the mass differed by under 4% of the mass for nine in ten."], "agreement": {"margin": 8.0, "all methods": {"on_each_pair's_order": {"agree": 1, "disagree": 0, "too_close_to_tell": 2}}, "r²SCAN against HSE06": {"on_each_pair's_order": {"agree": 1, "disagree": 0, "too_close_to_tell": 2}, "mean_difference": 0.0, "mean_absolute_difference_as_percent_of_the_mean_size": null}, "TASK against HSE06": {"on_each_pair's_order": {"agree": 1, "disagree": 0, "too_close_to_tell": 2}, "mean_difference": 0.333, "mean_absolute_difference_as_percent_of_the_mean_size": null}, "LAK against HSE06": {"on_each_pair's_order": {"agree": 2, "disagree": 0, "too_close_to_tell": 1}, "mean_difference": 1.0, "mean_absolute_difference_as_percent_of_the_mean_size": null}}}, {"quantity": "the rise of the vertical absorption edge with electrons, at the undoped lattice, in eV", "methods_and_checks": ["Plane-wave PAW calculations in VASP 6.6.1 (our patched build) of ordered supercells with the undoped lattice, on r²SCAN's structures (with rVV10 in a layered host), with no spin–orbit coupling. Our own script unfolds their bands onto the host's. None of these functionals has the carriers' dynamical screening, which narrows a real doped crystal's gap, and only the hybrid has part of their exchange. The rise of the absorption edge, or of the Fermi level over the valence edge, missed our check: for 10 donors in oxides and GaN, HSE06's was always above the measured one, by a median of 0.24 eV, or 82%, and the meta-GGAs' by 0.23 to 0.29 eV. It had the right order in 39 of the 41 pairs of one lab's samples that differ by over 0.05 eV."], "agreement": {"margin": 0.03, "all methods": {"on_each_pair's_order": {"agree": 0, "disagree": 0, "too_close_to_tell": 3}}, "r²SCAN against HSE06": {"on_each_pair's_order": {"agree": 0, "disagree": 0, "too_close_to_tell": 3}, "mean_difference": 0.0353, "mean_absolute_difference_as_percent_of_the_mean_size": 4.5}, "TASK against HSE06": {"on_each_pair's_order": {"agree": 0, "disagree": 0, "too_close_to_tell": 3}, "mean_difference": -0.0587, "mean_absolute_difference_as_percent_of_the_mean_size": 7.5}, "LAK against HSE06": {"on_each_pair's_order": {"agree": 0, "disagree": 0, "too_close_to_tell": 3}, "mean_difference": -0.134, "mean_absolute_difference_as_percent_of_the_mean_size": 17.1}}}]}